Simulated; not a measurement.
{"formula": "La6IrPd2", "space_group": "P2_1/c", "property": "Mössbauer parameters", "of": {"nucleus": "193Ir"}, "method": {"name": "r²SCAN", "program": "our DFT code", "known_error": "In our tests its isomer shifts missed 7 measured ones by 0.12 mm/s on average, of a range of 2.5, but none was in an alloy."}, "notes": ["The parameters are for atoms at rest. They are calculated with harder PAW data than usual. Velocities are for the γ ray of 73 keV. The splitting has the sign of eQVzz, for the ground level's tabulated quadrupole moment Q of +751 mb (Stone, IAEA, INDC(NDS)-0833, 2021).", "The hyperfine field rests on the calculated magnetic order, leaves out its orbital and dipolar parts, which can be as large, and isn't given as a value. It has hardly been tested at this nucleus, and may be several times off.", "The isomer shift is against Ir metal, from the density at the nucleus by a straight line that is fitted to the measured shifts of 7 sites. So few sites make the known error itself unsure, and five of them are complex ions, which we calculated in salts of our own choice. We have compared this nucleus's splitting with measurement in only one oxide, where they agreed.", "Spin–orbit coupling is left out, which can move the gradients at and beside Ir. In our tests it moved some heavy elements' by next to nothing, and Bi's in Bi₂Se₃ by over half.", "The gradients are those of the magnetic state, whose order, uneven filling of the orbitals or slight distortion can give a site a gradient or an asymmetry that the structure's symmetry forbids.", "In our repeats, our DFT code's and VASP's largest splittings of this nucleus differed by over a quarter in 8 of 34 crystals."], "caution": "The crystal's structure or ground state is in some doubt; see the notes after the results.", "values": {"sites": {"Ir": {"isomer_shift_mm_per_s": 3.95, "contact_hyperfine_field_T": null}}}, "structure": {"cell": {"a": 6.979, "b": 7.596, "c": 12.451, "beta": 120.17}, "sites": [["La", "4e", 0.0915, 0.0507, 0.2504], ["La", "4e", 0.248, 0.6777, 0.0757], ["La", "4e", 0.3918, 0.1833, 0.0687], ["Ir", "2a", 0, 0, 0], ["Pd", "4e", 0.3294, 0.113, 0.7753]], "relaxed_in": "r²SCAN", "starting_structure": "a calculated one from the Alexandria database"}, "ground_state": {"method": "r²SCAN", "program": "our DFT code", "energy_above_hull_meV_per_atom": 30, "magnetic_order": "ferromagnetic", "kind_of_order_is_decided_in_this_method": false}, "notes_on_the_results": {"notes": ["At Ir the calculation gives a contact hyperfine field of +6.5 T, counted as positive along the crystal's net spin moment.", "By Löwdin's projections, Ir's d orbitals hold 8.05 electrons, and dxy + dx²−y² − (dxz + dyz)/2 − dz² is +0.01, with z along the axis of Vzz. These counts move charge from anions to cations, so they compare only between sites with like neighbours, and to about 0.03 electron. A positive imbalance makes Vzz more positive, but uneven p orbitals, which aren't counted, often outweigh it.", "The remaining notes are on the crystal's structure and ground state.", "The magnetic order is undecided, since a rougher run with opposed spins, which are slight within the atomic spheres, ended near or below parallel spins and wasn't followed up. DFT often gives a metal weak moments that the real one lacks, so this one's may not be real."]}, "run_times": {"this_property": ["Our DFT code, r²SCAN single point with electric field gradients, 2 runs (18 atoms, spin-polarised, 800 eV cutoff): 5.6 min (168 k-points) and 19 min (336 k-points) on 16 vCPUs (Intel Xeon).", "Our DFT code, r²SCAN single point (18 atoms, 168 k-points, spin-polarised): 3.1 min on 16 vCPUs (Intel Xeon).", "Together these used 7.4 vCPU-hours."]}}